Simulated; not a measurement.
{"formula": "PdAuGa3", "space_group": "Immm", "property": "electric field gradients and quadrupole couplings", "method": {"name": "r²SCAN", "program": "our DFT code", "known_error": "These runs use's own PAW data, which differ from the ground state's."}, "notes": ["The gradients are for atoms at rest. Vzz is the tensor's principal value of largest size. A coupling is the size of eQVzz/h, for the isotope's tabulated quadrupole moment Q (Stone, IAEA, INDC(NDS)-0833, 2021). A site's number counts its element's sites in the structure's order.", "Spin–orbit coupling is left out, which can move the gradients at and beside Au. In our tests it moved some heavy elements' by next to nothing, and Bi's in Bi₂Se₃ by over half."], "caution": "Some of these results are doubtful; see the notes after them.", "structure": {"cell": {"a": 3.938, "b": 7.76, "c": 11.123}, "sites": [["Pd", "4i", 0, 0, 0.2276], ["Au", "4g", 0, 0.192, 0], ["Ga", "4j", 0.5, 0, 0.3791], ["Ga", "8l", 0, 0.2912, 0.3454]], "relaxed_in": "r²SCAN", "starting_structure": "a calculated one from the Alexandria database"}, "values": {"sites": {"Pd": {"Vzz_1e21_V_per_m2": 1.23, "asymmetry": 0.19, "isotope": "105Pd", "quadrupole_coupling_size_MHz": 19.6, "highest_NQR_line_MHz": 5.82}, "Au": {"Vzz_1e21_V_per_m2": -6.08, "asymmetry": 0.61, "Vzz_axis": "along c", "isotope": "197Au", "quadrupole_coupling_size_MHz": 80.5, "highest_NQR_line_MHz": 42.6}, "Ga1": {"Vzz_1e21_V_per_m2": -3.85, "asymmetry": 1.0, "isotope": "69Ga", "quadrupole_coupling_size_MHz": 15.9, "highest_NQR_line_MHz": 9.18}, "Ga2": {"Vzz_1e21_V_per_m2": 5.05, "asymmetry": 0.72, "isotope": "69Ga", "quadrupole_coupling_size_MHz": 20.9, "highest_NQR_line_MHz": 11.3}}}, "ground_state": {"method": "r²SCAN", "program": "our DFT code", "energy_above_hull_meV_per_atom": 67, "magnetic_order": "none"}, "notes_on_the_results": {"notes": ["By Löwdin's projections in our DFT code, Au's d orbitals hold 9.57 electrons, and dxy + dx²−y² − (dxz + dyz)/2 − dz² is +0.03, with z along the axis of Vzz. These counts move charge from anions to cations, so they compare only between sites with like neighbours, and to about 0.03 electron. A positive imbalance makes Vzz more positive, but uneven p orbitals, which aren't counted, often outweigh it.", "The gradient at Pd is what is left of large parts that cancel. In our repeats of gradients over 0.3 × 10²¹ V/m² that passed our other checks, our DFT code's and VASP's sizes differed by over a quarter at 3 of 36 sites of Pd.", "The gradient at Au is less sure than the known error says. Those of linear gold(I) were 11 to 38% too small, and those of square-planar gold(III) up to 1.9 mm/s off, most of all where the measured one is near zero.", "At Pd, Ga1 and Ga2, a coarser mesh of k-points may change the gradient by up to a quarter, or by 0.04 × 10²¹ V/m² where it is small.", "Where the asymmetry is near 1, Vzz's sign and axis say little."]}, "run_times": {"this_property": ["Our DFT code, r²SCAN single point with electric field gradients (10 atoms, 2,700 k-points): 34 s on 16 vCPUs (Intel Xeon).", "Our DFT code, r²SCAN single point with electric field gradients on a coarser k-mesh as a check (10 atoms, 1,080 k-points): 77 s on 4 vCPUs (Intel Xeon).", "Our DFT code, r²SCAN single point (10 atoms, 540 k-points): 38 s on 4 vCPUs (AMD EPYC).", "Together these used 17 vCPU-minutes."]}}